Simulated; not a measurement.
{"formula": "Sc2Zr2Ag", "space_group": "I4/mmm", "property": "optical response and colour of a metal", "method": {"name": "r²SCAN", "program": "dft", "known_error": "In our tests on 21 metals, its reflectance near 633 nm missed the measured one by 4 percentage points in the median, but by 19 to 28 in copper, TiN and AuAl₂, and in an earlier test by 38 in VN."}, "notes": ["The spectrum is that of independent particles, without local fields or spin–orbit coupling. The free electrons' damping isn't calculated, but taken as 0.1 eV. The transitions between bands are smeared by 0.1 eV, and their lifetimes, which would smooth peaks and dips, are left out.", "A reflectance is a flat surface's at normal incidence, and the colour is that of its mirror reflection in daylight. They and ε are means over polarisations. The film is free-standing and has that mean ε, and the sunlight is AM1.5G. The sphere is far smaller than the wavelength, and a value for a range is a mean over photon energy.", "r²SCAN puts the filled d bands of Ag too high, so any transitions from them begin too low, in a true metal by some tenths of an eV.", "The lowest plasmon is taken as the first energy at which ε₁ rises through zero with an ε₂ under 2, or under 5 if that zero is sharp. The strongest peak of energy loss can lie far higher. Over 8 eV ε₁ often grazes zero, so the plasmon can be many eV wide, and another zero could have counted. Its energy hasn't been tested against measurement."], "caution": "The crystal's structure or ground state is in some doubt; see the notes after the results.", "structure": {"cell": {"a": 3.216, "c": 21.378}, "sites": [["Sc", "4e", 0, 0, 0.4094], ["Zr", "4e", 0, 0, 0.1968], ["Ag", "2a", 0, 0, 0]], "relaxed_in": "r²SCAN", "starting_structure": "a calculated one from the Alexandria database"}, "values": {"unscreened_plasma_energy_of_free_electrons_eV": 3.62, "least_unscreened_plasma_energy_over_polarisations_eV": 3.01, "polarisation_of_plasmon_and_onset": "across c", "lowest_plasmon_eV": 13.71, "interband_onset_eV": null, "reflectance_percent": {"450 nm": 52, "550 nm": 53, "633 nm": 60, "650 nm": 61}, "permittivity_at_633_nm": {"ε1": -6.8, "ε2": 15}, "interband_ε2": {"0.5 eV": 62, "0.75 eV": 66, "1 eV": 43, "1.25 eV": 33, "1.5 eV": 23, "2 eV": 14, "3 eV": 11, "5 eV": 6.4}, "plasmonic_quality_−ε1/ε2_at_633_nm": 0.45, "colour_CIELAB": {"L*": 79, "a*": 3, "b*": 3, "C*": 4}, "sunlight_absorbed_by_an_opaque_piece_percent": 37, "daylight_through_a_10_nm_film_percent": 30, "width_of_hyperbolic_range_eV": 0.0, "absorption_of_a_small_sphere_in_water_um2_per_um3": {"400 to 700 nm": 20, "700 to 1350 nm": 4.9}, "mean_interband_ε2_from_800_to_2500_nm": 45}, "ground_state": {"method": "r²SCAN", "program": "dft", "energy_above_hull_meV_per_atom": 48, "magnetic_order": "none", "kind_of_order_is_decided_in_this_method": false}, "notes_on_the_results": {"notes": ["The free electrons' plasma energy is 3.62 eV (3.9 across c and 3.0 along c). The plasmon is given for light polarised across c, where the crystal conducts best. With the transitions between bands, the lowest plasmon lies at 13.71 eV, where that polarisation's ε₁ rises through zero and ε₂, with the free electrons' part, is 0.67.", "Up to 8 eV, the mean ε₂ of the transitions between bands has a local peak of 5.2 at 7.3 eV. For light polarised across c, the ε₂ of the transitions between bands is already over 1 at 0.3 eV, the lowest energy that is looked at, so no onset is given. A clear window, in which it stays under 1 just above the plasmon, is looked for only where the plasmon lies under 5 eV.", "The absorption of a small sphere of it in water has no strong, clear peak between 0.5 and 5 eV, but rises to 81 μm² per μm³ by 5 eV. The sphere's plasmon needs ε₁ near −3.5 and a small ε₂.", "From 7.00 eV to 7.18 eV, ε₁ is negative for one polarisation and positive for another, and that is the widest of several such stretches. But to count as hyperbolic it has to be larger in size than ε₂ in both, and no such range is 0.05 eV wide. Within that stretch it comes nearest at 7.08 eV, where ε is −0.78 + 4.0i across c and 0.23 + 4.2i along c.", "The remaining notes are on the crystal's structure and ground state.", "The magnetic order is undecided, since the lowest states are too close to rank with confidence."]}, "run_times": {"this_property": ["r²SCAN single point with independent-particle optics (5 atoms, 512 k-points, 256-point k-mesh for the optics, 86 bands, k·p interpolation between the k-points): 36 s on 4 vCPUs (AMD EPYC)."]}}